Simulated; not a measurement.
{"step": "SiH3N(C(CH3)(NCH3))(CH3)* → SiH2N(C(CH3)(NCH3))(CH3)* + H*", "face": "Co(0001)", "about": "Part of a network of reactions for the thermal atomic layer deposition of Co on itself. The slab was cut from the crystal at rev-vdW-DF2's lattice (a = 2.478, c = 4.003 Å), and is 6.0 Å thick, with its lowest 50% of atoms held. It's a magnet in rev-vdW-DF2, with up to 1.7 μB on an atom, and the learned potentials that proposed its structures take no spin. In rev-vdW-DF2's tests of this slab with Cl, CO and an adatom, a finer k-mesh than the energies' moved an energy of adsorption by up to 0.02 eV (1.2%), a wider cell (where the site was the same) by 0.01 eV (0.7%), and more held layers by 0.02 eV (0.9%), where the percentages are of those energies' mean size. r²SCAN+rVV10 makes the clean slab a stronger magnet than rev-vdW-DF2 does (1.80 μB an atom against 1.67), and can stand apart on it: counted from CH₄ and H₂, it puts a C atom 0.67 eV higher, against at most 0.13 on the pure metals without spin.", "method": "Plane-wave PAW DFT in our DFT code. rev-vdW-DF2 made the structures and vibrations, from starts that learned potentials proposed, and r²SCAN+rVV10, optB88-vdW and RPBE are single points on those structures. optB88-vdW is close kin to rev-vdW-DF2, so their agreement shows little, and RPBE has no dispersion, so it binds large fragments too weakly. A star marks what is adsorbed. Each fragment is alone in its cell on a clean face, where a film that grows is crowded and rough. Energies are electronic, with no zero-point energy unless they say so. The slab is Co64, with its lowest 32 atoms held, in a cell of 0.85 nm² by 27.5 Å, with a dipole correction. Its k-mesh is 2×2 shifted for structures and 3×3 shifted for energies, which are extrapolated from a Gaussian smearing of 0.2 eV. Each energy had a search for lower electronic states. rev-vdW-DF2's also tested for a magnet, and the other methods have spin only where it found one. Wavenumbers are with the slab held still, so by the reduced mass the stretch of a bond to one of its atoms is too low, by up to about half where that atom is much the lighter. Reactants and products are each at their lowest found, and apart, from runs that aren't among those timed here. For a metal complex that any cycle doses, a whole silane, H2, O2, O3 and N2O, that is only among the forms in which it lands from the gas. Free molecules and solids were relaxed in rev-vdW-DF2 too, in cells and meshes of their own, and each method has one cutoff for them and the slab. Atoms count as bonded within 1.22 times the sum of their covalent radii plus 0.1 Å, and hollows of different stacking aren't told apart.", "search": "The learned potential PET-MAD began 18 scans and 40 guesses with the bonds half made, and refined the lowest. Another learned potential climbed from 32 copies of the lowest tops. DFT tried 2 of the lowest paths, and a lower one may exist. Moves between sites and conformers are taken to be faster than the step. One calculator jumped between all these structures, which is the likely cause of any warning on its trajectory's energy.", "known_errors": ["Against 15 barriers of small molecules on Ru, Rh, Ir and NiAl, derived from measurements (three are those of functionals that match molecular beams, one of them RPBE), the mean absolute error was 0.41 eV (46% of the mean size) in rev-vdW-DF2, 0.50 (55%) in r²SCAN+rVV10, 0.35 (39%) in optB88-vdW and 0.16 (18%) in RPBE. On average rev-vdW-DF2 put the 7 from the gas 0.56 eV (77%) too low, the 5 splittings on the surface 0.29 eV (31%) too low and the 3 recombinations 0.28 eV (22%) too high. In rev-vdW-DF2, 29 differences between them of over 0.2 eV (0.87 on average) were 58% off, and 86% had the right sign. So rev-vdW-DF2 missed our pass mark (0.2 eV and 25%, with differences under 50% off and 85% right in sign). RPBE met it. Trends between faces are barely tested. No measured case had a halogen, a precursor or a large ligand, or was on Mo or a silicide.", "A random 162 steps were searched again on PET-MAD alone, about three times as hard and from another seed. In rev-vdW-DF2 its top was over 0.1 eV lower (about 14% of a typical barrier) in 24, and that much higher in 11. Only 10 of the lower ones were converged saddles that lead to the products, and those were at most 0.5 eV lower.", "As a test of the program alone, VASP made r²SCAN+rVV10 single points on the same structures for 1099 steps of smaller fragments without spin. Its barriers differed from our DFT code's by a mean 0.004 eV (0.6% of their mean size), and by at most 0.03."], "outcome": "On the lowest proposed path DFT couldn't converge this step's saddle, so the barrier is only an estimate, which may be too high or too low. The top is no stationary point: DFT relaxed it with its reacting coordinates held where PET-MAD's path was highest, and with springs on any other bond within the adsorbate that was about to part. Its distances from the slab were held too, as a first relaxation slid away from that point or was otherwise unsound. ", "in_rev-vdW-DF2": {"apart": {"SiH2N(C(CH3)(NCH3))(CH3)*": "N to 1 Co (×2); Si to 3 Co; H to 1 Co", "H*": "H to 3 Co"}, "at_the_top": {"bonds_to_the_slab_Å": "none, and the nearest contact is 2.72 Å", "own_bonds_Å": {"C1–N5": 1.45, "N5–C6": 1.29, "C6–C7": 1.5, "C6–N11": 1.38, "N11–C12": 1.44, "N11–Si16": 1.79, "Si16–H17": 1.49, "Si16–H18": 1.49, "Si16–H19": 1.5}, "bader_charge_e": 0.0, "bader_charges_e": {"C1": 0.36, "N5": -1.16, "C6": 1.03, "C7": -0.01, "N11": -1.42, "C12": 0.35, "Si16": 2.75}, "work_function_eV": {"clean": 5.21, "with_it": 5.44}, "moment_of_the_cell_μB": {"clean": 106.89, "with_it": 106.85}, "largest_move_of_a_slab_atom_Å": 0.02, "wavenumbers_cm-1": "35i 20 29 37 45 56 57 99 104 116 144 187 223 298 304 345 422 529 533 636 666 685 818 887 940 952 958 1006 1043 1066 1095 1116 1131 1228 1319 1345 1389 1399 1405 1410 1422 1424 1440 1454 1619 2093 2173 2184 2782 2838 2888 2892 2936 2947 3013 3018 3044", "structure_Å": "C1 0.00 0.00 6.09; H2 -0.71 -0.84 5.99; H3 -0.38 0.84 5.48; H4 -0.01 0.31 7.14; N5 1.35 -0.39 5.73; C6 1.72 -0.65 4.53; C7 0.89 -0.61 3.28; H8 -0.15 -0.35 3.49; H9 1.30 0.13 2.57; H10 0.91 -1.59 2.77; N11 3.05 -1.02 4.47; C12 3.73 -1.33 3.23; H13 4.77 -1.60 3.44; H14 3.26 -2.17 2.68; H15 3.75 -0.46 2.54; Si16 3.74 -0.99 6.12; H17 3.82 0.36 6.73; H18 3.17 -2.01 7.04; H19 5.15 -1.41 5.81"}}, "notes": ["SiH3N(C(CH3)(NCH3))(CH3)* has no energy, as it relaxed to [CH3][N]1[SiH]2[N]([CH3])[C]12[CH3]* + 2 H*."], "doubts": ["Some of these results are doubtful; see the notes after them."], "notes_on_the_results": {"doubts": ["On PET-MAD the molecule broke as it landed in 110 of 112 tries, so it probably also has a faster way to split than this one."]}, "run_times": ["a search for a fragment's poses with the learned potential PET-MAD (83 atoms): 3,374 s on 16 vCPUs (Intel Xeon).", "a search for a step's saddles with the learned potential PET-MAD (83 atoms): 1,537 s on 16 vCPUs (Intel Xeon).", "rev-vdW-DF2 search for a saddle and its ends in our DFT code, with the learned potential PET-MAD choosing the steps (83 atoms): 2,854 s on 16 vCPUs (AMD EPYC).", "rev-vdW-DF2 relaxation of a slab in our DFT code (64 atoms): 82 s on 16 vCPUs (Intel Xeon).", "rev-vdW-DF2 single point on a slab in our DFT code, with a search for lower electronic states, 3 runs (64 to 83 atoms): 202 to 395 s each on 16 vCPUs (AMD EPYC, Intel Xeon).", "r²SCAN+rVV10 single point on a slab in our DFT code, with a search for lower electronic states, 2 runs (64 to 83 atoms): 370 to 724 s each on 16 vCPUs (Intel Xeon).", "optB88-vdW single point on a slab in our DFT code, with a search for lower electronic states, 2 runs (64 to 83 atoms): 180 to 310 s each on 16 vCPUs (AMD EPYC, Intel Xeon).", "RPBE single point on a slab in our DFT code, with a search for lower electronic states, 2 runs (64 to 83 atoms): 172 to 527 s each on 16 vCPUs (AMD EPYC, Intel Xeon).", "searches for saddles and their ends with a learned potential, and not DFT (83 atoms): 4 s on one shared H100.", "rev-vdW-DF2 relaxation of a held top in our DFT code, with the learned potential PET-MAD choosing the steps (83 atoms): 224 s on 16 vCPUs (Intel Xeon).", "rev-vdW-DF2 force constants of an adsorbate by finite differences in our DFT code, 4 runs (83 atoms): 1,096 to 1,369 s each on 16 vCPUs (AMD EPYC, Intel Xeon)."]}